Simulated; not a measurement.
{"series": "the O 1s line of O that is bonded to one Hf, one Si and one Zr at an interface, from that of the orthorhombic Hf₀.₅Zr₀.₅O₂ there, by the stack", "what_changes": "the stack, and the atom's own place and strain", "about": "These values are gathered from the members' own records, and the series may have further members that aren't given here. A pair of members is compared in the methods that have both. The methods disagree on it if two put it in opposite orders, each by more than any stated margin, and it's otherwise too close to tell if one is within that margin. Signs are counted likewise. A percentage is null where the mean size is within the margin. Agreement between methods doesn't show that they're right.", "quantities": [{"quantity": "its shift, in eV", "methods_and_checks": ["XPS binding energies by ΔSCF in VASP 6.6.1, with plane waves to 420 eV and PAW potentials, in the screened hybrid HSE06, the meta-GGA r²SCAN and the GGA PBEsol, each self-consistent. A binding energy is the total energy with one core electron taken from one atom, less the ground state's, with the atoms held. The valence electrons relax about the hole. The hole is spherical and has no spin, and the other core electrons are frozen, so there are no multiplets, spin–orbit splittings, satellites or widths. The structures were relaxed beforehand in our DFT code's HSE06. The runs have the one k-point (¼, ¼, ¼). The electron leaves the cell, and the hole's periodic images are removed by this study's own solution of Komsa and Pasquarello's model, with the layers' calculated optical permittivities. That leaves a lone hole at its nearest interface, with the thick layer on each side going on for ever, and with any layer of under 8.5 Å between them as it is. No layer has free carriers. Each binding energy is calculated as a difference from the same line in a gas, and put on an absolute scale by the measured O 1s at 539.9 eV in H₂O (as given in Huang, J. Chem. Theory Comput., 20, 7990, 2024). A shift uses no measured value. The valence edge of orthorhombic Hf₀.₅Zr₀.₅O₂ is its bulk's, at the layer's middle in the clean stack, in each functional's own bands, and a crystal's includes spin–orbit coupling. Its distance from this cell's last filled level is our DFT code's, with r²SCAN's for PBEsol. A measurement from the Fermi level is higher by that level's height over the edge. Against measurements, this study's HSE06 values (r²SCAN's at metals) were off on average by 0.32 eV (28.4%) in 55 shifts of atoms at interfaces or defects (with the right sign in 50 of the 51 of 0.3 eV or more), 0.33 eV (12.1%) in 16 shifts between layers (with the right sign in 16 of the 16 of 0.3 eV or more) and 0.42 eV (42% of a typical shift of 1 eV) in 38 lines counted from another element's or from a metal's Fermi level. Our marks are 25% with nine right signs in ten for each of the first two groups, and 0.5 eV for the third. By those, the first misses. Without GeO₂'s values, whose miss led us to change Ge's PAW file, the first group was 0.29 eV (26.6%) off, and the first misses. 49 more measured values have no calculated one. A measured peak's assignment to a bonding is itself often inferred, and some were measured on another shell, as Ga's and Ge's 3d. Of the shifts in the first two groups, O's 12 were 0.50 eV (32.1%) off. As a test of the frozen core, HSE06's shifts between gas molecules were set against all-electron ΔSCF in PySCF: O 1s was, on average over 15 shifts, 0.02 eV (1%) off. Each value is one atom's, in one small model, and atoms of one bonding differ by a few tenths of an eV in a glass. The core is frozen but for the hole."], "members": [{"member": "O196 in a stack of orthorhombic Hf₀.₅Zr₀.₅O₂(100) on amorphous SiO₂, 0.1 Å into the orthorhombic Hf₀.₅Zr₀.₅O₂ from interface 1", "HSE06": 0.73, "r²SCAN": 0.75, "PBEsol": 0.71}, {"member": "O200 in a stack of orthorhombic Hf₀.₅Zr₀.₅O₂(100) on amorphous SiO₂, 0.1 Å into the amorphous SiO₂ from interface 2", "HSE06": 0.44, "r²SCAN": 0.45, "PBEsol": 0.42}], "agreement": {"margin": 0.1, "all methods": {"on_each_member's_sign": {"agree": 2, "disagree": 0}, "on_each_pair's_order": {"agree": 1, "disagree": 0}}, "r²SCAN against HSE06": {"on_each_member's_sign": {"agree": 2, "disagree": 0}, "on_each_pair's_order": {"agree": 1, "disagree": 0}, "mean_difference": 0.015, "mean_absolute_difference_as_percent_of_the_mean_size": 2.6, "mean_absolute_difference_in_changes_between_members_as_percent_of_their_mean_size": 3.4}, "PBEsol against HSE06": {"on_each_member's_sign": {"agree": 2, "disagree": 0}, "on_each_pair's_order": {"agree": 1, "disagree": 0}, "mean_difference": -0.02, "mean_absolute_difference_as_percent_of_the_mean_size": 3.4, "mean_absolute_difference_in_changes_between_members_as_percent_of_their_mean_size": 0.0}}}]}